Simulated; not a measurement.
{"film": "amorphous InGaZnO₄ (cooled at 3 K/ps)", "defect": "one H in an oxygen vacancy", "method": "Plane-wave PAW DFT in VASP 6.6.1, with the potentials In_d, Ga_d_GW, Zn, O and H, at 450 eV, in a periodic amorphous cell of about 72 metal atoms, made self-consistent at the one k-point (¼, ¼, ¼). Each run begins with a rough one in PBEsol, which in a charged cell gives a BRMIX warning, as it starts from neutral atoms. Every run is a single point at a structure that r²SCAN relaxed in our DFT code, in a cell that a learned potential had quenched. A defect's structure is a minimum from a search about one site. It needn't be the lowest there, nor its charge the stable one. The cell has one defect for about 100 O, and a uniform background cancels any charge. Its O are matched to the perfect film's by the least movement, which also names any vacant site, and a distance from the defect is from the nearest of that site and its H. r²SCAN and LAK are meta-GGAs, and HSE06 is a screened hybrid. A quadrupole coupling, as NMR sees it, is C_Q = eQV_zz/h, where V_zz is the largest principal value in size of the electric field gradient at the nucleus, with the atoms at rest and no spin. η is that tensor's asymmetry, from 0 to 1, and near 1 the sign of C_Q means little. Q is 2.85783 for ²H, −25.58 for ¹⁷O, 772 for ¹¹⁵In, 107 for ⁷¹Ga and 122 for ⁶⁷Zn, in mb (Pyykkö, Mol. Phys. 116, 1328, 2018), the last good to 8%. The cores are frozen, so their polarisation is left out. The atoms described are any H, any hydroxyl's O, the nearest metal to any H on metal and, where electrons are trapped, the nearby metal or pair of metals whose spheres gain most s electrons in r²SCAN. Beside an H, those must also match the metals that hold the electrons in our DFT code. If that leaves no O or no metal, the most changed one is added, which is that within 4 Å whose 1s level the defect moves most, up or down. In, Ga and Zn count as bonded to O within 2.65, 2.35 and 2.5 Å, and to H within 2.45, 2.2 and 2.25, and H to O within 1.3.", "film's_making": "The film is modelled by 8 cubic, periodic and stoichiometric cells of 168 atoms, with no surface and no hydrogen of their own. A learned potential cooled each from a melt, at 3 K/ps from 1,900 to 700 K, at no pressure. r²SCAN relaxed the cells to zero pressure, though a cube keeps a shear stress of about 1 GPa, and aged them: it put a vacancy (neutral, and +2) or a proton at each O, or a hydride beside each metal atom, relaxed, undid that and relaxed again, and kept any form that was over 0.04 eV lower with no O–O or metal–metal bond. A wider search can still find lower ones. A sputtered or ALD film isn't made so, and its structure may differ.", "known_errors": "Against PySCF's r²SCAN with all electrons in 11 small molecules, the gradients at In, Ga and Zn were on average 10 to 12% too small with the usual potentials, and 2 to 4% with semicore ones, which free the next s and p shells. With either they were about 4% too small at O, and 3% too large at H. In four cells of amorphous InGaZnO₄, semicore potentials raised In's by 10%, Ga's by 9% and Zn's by 4%. No value here is corrected for that. In five defects' cells with the usual potentials, a cutoff of 600 eV or four k-points moved an element's in r²SCAN by under 1% on average. No larger cell was tried, and no second code has repeated a film.", "lab_check": "Against seven measured couplings of Zn, Ga and O in crystalline oxides and hydroxides, r²SCAN's median miss was 20%, which misses our bar of 15%, LAK's 20% and HSE06's 18%. r²SCAN's were 20 to 26% too small at three Ga, 43% at the one Zn, and up to 17% too large at three O. With semicore potentials, which we tried afterwards, its median miss was 18%. We found none at In or H, or in a film.", "series": "Quadrupole couplings: single H atoms in oxygen vacancies in amorphous InGaZnO₄ (cooled at 3 K/ps)", "cell": {"name": "cell 1, site 100", "atoms_with_no_defect": "In24 Ga24 Zn24 O96", "side_Å": 12.86, "film's_density_g/cm³": 5.88}, "charge": "+1", "hydrogen_is": "H on metal", "metals_about_the_vacant_site_in_the_perfect_film": "Ga3", "atoms_within_4_Å_of_the_defect_or_described_below,_by_their_numbers_in_this_cell,_xyz_in_Å": "the vacant site: 0.83 1.59 0.46; H 167: 0.00 0.00 0.00; O 129: 2.09 1.40 1.28; Ga 45: 1.78 1.22 -0.76; O 91: 0.79 2.87 -0.76; In 6: -0.29 -1.08 -1.47; Ga 24: -0.44 3.30 0.74; O 137: 0.71 0.70 -2.32; Zn 68: -0.97 -0.80 2.21; O 138: 0.87 -1.51 1.93; O 120: 2.60 -0.55 -0.29; Ga 46: 2.27 -0.42 1.55; Ga 47: 2.29 2.79 2.47; O 112: -2.36 -0.72 -1.49; O 131: -1.81 2.39 -0.42; Zn 56: -2.86 0.74 -0.21; O 126: 1.09 4.11 2.04; O 85: -2.56 0.09 1.60; O 81: -1.16 2.93 2.41; O 110: 0.11 -3.04 -0.80; O 136: 3.22 2.07 -1.67; In 12: -0.78 2.31 -2.37; In 17: 1.23 -3.42 0.88; O 115: -0.49 5.12 0.06; O 124: 1.53 2.27 4.14; In 10: 2.48 4.17 -1.84", "about_this_form": ["The film doesn't go back once this defect is undone, so its changes include a lasting rearrangement."], "nuclei": [{"nucleus": "²H of atom 167", "is": "an H on metal", "neighbours_(and_how_many_O_each_metal_has)": "In at 1.85 Å (4 O); nearest O at 2.52 and 2.60 Å", "C_Q_MHz": {"r²SCAN": 0.036, "LAK": 0.038, "HSE06": 0.037}, "η": {"r²SCAN": 0.33, "LAK": 0.32, "HSE06": 0.36}}, {"nucleus": "¹⁷O of atom 137", "is": "the most changed O within 4 Å", "neighbours_(and_how_many_O_each_metal_has)": "Ga at 1.96 Å (5 O), In at 2.16 Å (5 O), In at 2.19 Å (6 O), In at 2.21 Å (4 O)", "from_the_defect_Å": 2.52, "in_the_perfect_film": "Ga at 1.90 Å (5 O), In at 2.13 Å (4 O), In at 2.23 Å (5 O), In at 2.23 Å (6 O)", "moved_from_there_Å": 0.14, "in_the_perfect_film_in_r²SCAN": {"C_Q_MHz": -3.01, "η": 0.96}, "C_Q_MHz": {"r²SCAN": 1.84, "LAK": 1.77, "HSE06": -1.9}, "η": {"r²SCAN": 0.99, "LAK": 0.94, "HSE06": 0.94}}, {"nucleus": "¹¹⁵In of atom 6", "is": "the nearest metal to an H on metal", "neighbours": "O at 2.10, 2.10, 2.21 and 2.21 Å; H at 1.85 Å; nearest metal Ga at 3.18 Å", "from_the_defect_Å": 1.85, "in_the_perfect_film": "O at 2.06, 2.07, 2.11 and 2.13 Å; nearest metal Ga at 3.15 Å", "moved_from_there_Å": 0.31, "in_the_perfect_film_in_r²SCAN": {"C_Q_MHz": -191, "η": 0.97}, "C_Q_MHz": {"r²SCAN": -182, "LAK": -182, "HSE06": -194}, "η": {"r²SCAN": 0.81, "LAK": 0.8, "HSE06": 0.81}}], "other_atoms_within_4_Å": {"columns": "the atom (and its neighbours), its distance from the defect in Å, C_Q in MHz in the perfect film in r²SCAN, the same here in r²SCAN, LAK and HSE06, and η here in r²SCAN", "rows": ["O 129 (Ga3, was Ga2Zn) 1.52 4.75 5.36 4.97 5.58 0.39", "Ga 45 (5 O) 1.60 -11.3 -9.0 -9.1 -9.2 0.55", "O 91 (In2Ga2) 1.77 4.21 2.88 2.80 2.92 0.57", "Ga 24 (5 O) 2.14 -13.1 -23.9 -24.1 -24.9 0.66", "Zn 68 (4 O) 2.55 -14.1 -17.5 -17.8 -18.4 0.69", "O 138 (InGa2Zn, was InGaZn) 2.60 4.69 3.96 3.79 4.07 0.55", "O 120 (Ga3) 2.68 4.79 4.94 4.67 5.12 0.68", "Ga 46 (4 O) 2.71 -26.0 17.1 17.3 17.8 0.87", "Ga 47 (4 O) 2.76 22.6 14.3 14.2 14.7 0.79", "O 112 (InZn3) 2.88 2.67 1.63 1.51 1.76 0.36", "O 131 (InGaZn2) 2.90 -2.29 -2.64 -2.55 -2.67 0.43", "Zn 56 (4 O) 2.96 13.5 13.7 14.0 13.9 0.40", "O 126 (InGa2Zn) 2.99 -2.69 -2.42 -2.28 -2.53 0.82", "O 85 (GaZn2) 3.02 3.32 3.20 2.98 3.31 0.23", "O 81 (In2Ga) 3.09 -5.05 -5.70 -5.35 -5.95 0.47", "O 110 (In2Zn) 3.14 5.76 4.56 4.11 4.84 0.73", "O 136 (InGa2, was In2Ga2) 3.24 3.48 3.44 3.16 3.65 0.35", "In 12 (6 O) 3.33 -191 156 154 163 0.88", "In 17 (5 O) 3.74 -201 -242 -240 -256 0.32", "O 115 (InGa2Zn) 3.79 -2.88 -2.83 -2.79 -2.88 0.58", "O 124 (InGaZn2) 3.80 -2.90 -3.02 -2.91 -3.08 0.93", "In 10 (5 O) 3.83 -318 -297 -293 -317 0.57"]}, "run_times": ["r²SCAN ground state, with core levels and field gradients, in VASP, 2 runs (168 atoms): 471 to 1,268 s each on 16 vCPUs (Intel Xeon).", "LAK ground state, with core levels and field gradients, in VASP (168 atoms): 826 s on 16 vCPUs (AMD EPYC).", "HSE06 ground state, with core levels and field gradients, in VASP (168 atoms): 2,436 s on 16 vCPUs (Intel Xeon)."]}